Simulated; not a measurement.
{"formula": "NH4WCl6", "space_group": "C2/c", "property": "band gap and magnetic moments under pressure", "method": {"name": "r²SCAN+U+rVV10 (U = 3 eV on W), from cells of slightly less and more volume with the shape and atoms relaxed, at 0 K", "program": "dft", "known_error": "In our tests of r²SCAN on nine mostly stiff crystals without moments, the gap's dE/d ln V was on average 1.0 eV from the measured one and its dE/dP 7 meV per GPa, though a soft crystal's error per GPa can be many times that, and those tests say nothing of a magnet's slopes."}, "notes": ["Its molecules, chains or layers are only weakly bound to one another, so the modulus, and any slope per GPa, is rough.", "The slopes leave out spin–orbit coupling, which can change them.", "The remaining notes are on the crystal's structure and ground state.", "The magnetic orders were compared without spin–orbit coupling, which is strong on W, and can change which is lowest.", "r²SCAN+U+rVV10 can choose the wrong magnetic order, or give one to a crystal that really has none.", "A U can give moments to a compound with one d electron that really has none, as it does the metal SrVO₃, and VO₂, whose ions really pair."], "caution": "Some of these results are doubtful; see the notes after them.", "values": {"gap_slope_with_pressure_meV_per_GPa": -49.0, "gap_slope_with_log_volume_eV": 0.79, "least_direct_gap_slope_with_log_volume_eV": 0.75, "log_moment_slope_with_log_volume": 0.03, "hydrostatic_bulk_modulus_GPa": 16.0}, "structure": {"cell": {"a": 11.638, "b": 6.186, "c": 11.819, "beta": 100.68}, "sites": [["N", "4e", 0, 0.1052, 0.25], ["H", "8f", 0.0309, -0.0101, 0.8199], ["H", "8f", 0.0669, 0.2002, 0.2315], ["W", "4c", 0.25, 0.25, 0], ["Cl", "8f", 0.0795, 0.3985, 0.8963], ["Cl", "8f", 0.147, 0.0618, 0.5336], ["Cl", "8f", 0.2099, 0.4081, 0.17]], "relaxed_in": "r²SCAN+U+rVV10 (U = 3 eV on W)", "starting_structure": "a measured one from the Crystallography Open Database"}, "ground_state": {"method": "r²SCAN+U+rVV10", "program": "dft", "energy_above_hull_meV_per_atom": 0, "band_gap_eV": 1.37, "band_gap_with_spin_orbit_eV": 1.31, "magnetic_order": "antiferromagnetic", "kind_of_order_is_decided_in_this_method": false}, "notes_on_the_results": {"notes": ["With 2% less and more volume (steps of 0.02 in ln V), and the shape and atoms relaxed, in the same magnetic order, the pressure changes by +0.34 and −0.30 GPa, which is a bulk modulus of 16.0 GPa. Each 1% of volume changes a by 0.25%, b by 0.49% and c by 0.24%, and the angles too.", "The r²SCAN+U+rVV10 gap changes by −17 meV when squeezed and by +15 meV when stretched, so dE/d ln V is 0.79 eV and dE/dP is −49.0 meV per GPa.", "The least direct gap changes by −15 meV when squeezed and by +15 meV when stretched, so its dE/d ln V is 0.75 eV and its dE/dP is −46.7 meV per GPa.", "The integral of the spin density's size, which is 0.10 μB per atom, changes by −0.05% when squeezed and by +0.07% when stretched, so d ln m/d ln V is 0.03.", "A small strain leads to a lower energy, so the structure may be unstable, and these results are for it with its symmetry kept.", "A slope of under 1 eV in the volume is within the method's error, so even its sign is unsure.", "The remaining notes are on the crystal's structure and ground state.", "The magnetic order is undecided, since the lowest states are too close to rank with confidence.", "The gap depends on the order: in r²SCAN+U+rVV10 and on the same k-points, another state, with a net moment of 1.0 μB per formula unit, has a gap that is 0.14 eV narrower.", "The gap in r²SCAN+U+rVV10 may be too narrow, but a U on Mo or W can also open a gap in a crystal that is really a metal."]}, "run_times": {"this_property": ["r²SCAN+U+rVV10 relaxation in a fixed cell, 9 runs (24 atoms, 98 k-points, spin-polarised): from 22 s (1 step) to 2.9 min (5 steps) on 16 vCPUs, summing to 15 min.", "r²SCAN+U+rVV10 single point with band energies, 3 runs (24 atoms, 98 k-points, bands at 54 k-points, spin-polarised): 19 to 57 s each on 16 vCPUs, summing to 1.7 min.", "Together these used 4.5 vCPU-hours."]}}